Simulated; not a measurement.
{"formula": "Y2Mg3Cu4", "space_group": "C2/m", "property": "electric field gradients and quadrupole couplings", "method": {"name": "r²SCAN", "program": "dft", "known_error": "In our tests on 74 crystals, 83 quadrupole couplings of various elements lay typically 10% from the measured ones, and within 25% four times in five, though small ones can be far off."}, "notes": ["The gradients are for atoms at rest. Vzz is the tensor's principal value of largest size. A coupling is the size of eQVzz/h, for the isotope's tabulated quadrupole moment Q (Stone, IAEA, INDC(NDS)-0833, 2021). A site's number counts its element's sites in the structure's order."], "caution": "Some of these results are doubtful; see the notes after them.", "structure": {"cell": {"a": 14.992, "b": 4.362, "c": 5.352, "beta": 100.47}, "sites": [["Y", "4i", 0.334, 0, 0.9062], ["Mg", "2a", 0, 0, 0], ["Mg", "4i", 0.1079, 0, 0.5642], ["Cu", "4i", 0.2644, 0, 0.3802], ["Cu", "4i", 0.4979, 0, 0.281]], "relaxed_in": "r²SCAN", "starting_structure": "a calculated one from the Alexandria database"}, "values": {"sites": {"Y": {"Vzz_1e21_V_per_m2": 2.53, "asymmetry": 0.92}, "Mg1": {"Vzz_1e21_V_per_m2": 2.06, "asymmetry": 0.72, "isotope": "25Mg", "quadrupole_coupling_size_MHz": 9.91, "highest_NQR_line_MHz": 2.75}, "Mg2": {"Vzz_1e21_V_per_m2": 0.59, "asymmetry": 0.11, "isotope": "25Mg", "quadrupole_coupling_size_MHz": 2.82, "highest_NQR_line_MHz": 0.844}, "Cu1": {"Vzz_1e21_V_per_m2": -3.72, "asymmetry": 0.73, "Vzz_axis": "along b", "isotope": "63Cu", "quadrupole_coupling_size_MHz": 19.8, "highest_NQR_line_MHz": 10.7}, "Cu2": {"Vzz_1e21_V_per_m2": 4.69, "asymmetry": 0.12, "Vzz_axis": "at 89° to its shortest bond (to Cu)", "isotope": "63Cu", "quadrupole_coupling_size_MHz": 25.0, "highest_NQR_line_MHz": 12.5}}}, "ground_state": {"method": "r²SCAN", "program": "dft", "energy_above_hull_meV_per_atom": 57, "magnetic_order": "none"}, "notes_on_the_results": {"notes": ["By Löwdin's projections, Cu1's d orbitals hold 9.76 electrons, and dxy + dx²−y² − (dxz + dyz)/2 − dz² is 0.00, with z along the axis of Vzz; Cu2's d orbitals hold 9.79 electrons, and dxy + dx²−y² − (dxz + dyz)/2 − dz² is +0.02, with z along the axis of Vzz. These counts move charge from anions to cations, so they compare only between sites with like neighbours, and to about 0.03 electron. A positive imbalance makes Vzz more positive, but uneven p orbitals, which aren't counted, often outweigh it.", "At Y, Mg1 and Mg2, a coarser mesh of k-points may change the gradient by up to a quarter, or by 0.04 × 10²¹ V/m² where it is small.", "Where the asymmetry is near 1, Vzz's sign and axis say little."]}, "run_times": {"this_property": ["r²SCAN single point with electric field gradients, 2 runs (9 atoms): 23 s (1,152 k-points) and 35 s (2,700 k-points) on 16 vCPUs (AMD EPYC).", "r²SCAN single point (9 atoms, 588 k-points): 20 s on 16 vCPUs (AMD EPYC).", "Together these used 21 vCPU-minutes."]}}